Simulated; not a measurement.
{"formula": "Sr2RhCu3Ge4", "space_group": "P-4m2", "property": "plasma frequency and Fermi velocity", "method": {"name": "r²SCAN", "program": "The DFT code and BoltzTraP2 26.3.1", "known_error": "In our tests on 28 metals, its plasma frequencies missed the measured ones by 13% in the median and were mostly too high, most of all in the magnets Fe and FeSn, at 1.7 and 2.6 times the measured."}, "notes": ["BoltzTraP2 interpolated the bands from 1768 irreducible k-points. The sums over the Fermi surface are at 300 K, without spin–orbit coupling. The plasma frequency is Drude's, unscreened. All electrons are taken to have one mean free path λ, which isn't calculated. Correlations that make electrons heavier are left out."], "structure": {"cell": {"a": 4.264, "c": 10.198}, "sites": [["Sr", "2g", 0, 0.5, 0.2518], ["Rh", "1a", 0, 0, 0], ["Cu", "1b", 0.5, 0.5, 0], ["Cu", "2g", 0, 0.5, 0.6288], ["Ge", "1c", 0.5, 0.5, 0.5], ["Ge", "1d", 0, 0, 0.5], ["Ge", "2g", 0, 0.5, 0.8766]], "relaxed_in": "r²SCAN", "starting_structure": "a calculated one from the Alexandria database"}, "values": {"plasma_frequency_eV": 4.91, "rms_fermi_velocity_1e5_m_per_s": 6.05, "resistivity_times_mean_free_path_1e-16_ohm_m2": 13.3, "lowest_plasma_frequency_eV": 2.06, "highest_plasma_frequency_eV": 5.83, "resistivity_times_mean_free_path_along_best_axis_1e-16_ohm_m2": 9.51, "resistivity_times_mean_free_path_along_worst_axis_1e-16_ohm_m2": 63.6}, "ground_state": {"method": "r²SCAN", "program": "dft", "energy_above_hull_meV_per_atom": 73, "magnetic_order": "none"}, "notes_on_the_results": {"notes": ["The plasma frequency is 5.83 eV in the ab plane and 2.06 along c, with a root mean square of 4.91. On their own k-mesh, these sums have 0.47 states per eV and atom at the Fermi level.", "The resistivity times λ is 9.51 × 10⁻¹⁶ Ω m² in the ab plane and 63.6 along c, with a harmonic mean of 13.3."]}, "run_times": {"this_property": ["r²SCAN single point with band energies (10 atoms, 256 k-points, bands at 50 k-points): 27 s on 4 vCPUs (AMD EPYC).", "r²SCAN single point with band energies, 9 runs (10 atoms, 256 k-points): from 19 s (bands at 126 k-points) to 45 s (bands at 884 k-points) on 16 vCPUs, summing to 5.0 min.", "BoltzTraP2, band interpolation and Boltzmann transport, 5 runs (10 atoms, 6 bands): from 5 s (50 irreducible k-points) to 25 s (1,768 irreducible k-points) on 4 vCPUs (Intel Xeon), summing to 54 s.", "Together these used 86 vCPU-minutes."]}}